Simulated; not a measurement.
{"formula": "HoNiSb", "space_group": "F-43m", "property": "elastic stiffness", "method": {"name": "r²SCAN, from the stresses under strains of about 1% with the atoms relaxed, at 0 K", "program": "our DFT code", "known_error": "In our tests of r²SCAN on semiconductors and insulators without moments, the bulk modulus was typically 6% from the measured one (167 crystals), and the shear modulus 4%, mostly too high (57)."}, "notes": ["The constants are the independent ones, in Voigt's notation.", "The first three moduli are a polycrystal's, as Hill's means of Reuss's and Voigt's bounds, and they give the sound speeds and the Debye temperature. The hydrostatic bulk modulus is a single crystal's, in the limit of zero pressure. The minimum conductivity is Cahill's estimate of what vibrations alone would carry in the same solid fully disordered, at high temperature, and isn't the crystal's.", "An elastically stable crystal can still have unstable vibrations.", "With 4f held in the core, any softening from those electrons' order or their response to a strain is left out. In our tests on 19 such crystals of trivalent lanthanides, eight of them elements, the bulk modulus was typically 4% from the measured one.", "The values leave out spin–orbit coupling.", "The remaining notes are on the crystal's structure and ground state.", "Ho is calculated as trivalent, with its 4f electrons held in the core, so their moment and levels are left out. Its PAW file is pslibrary's, regenerated with an added f projector that was set by agreement with VASP.", "The ground state's values with spin–orbit coupling are our DFT code's without it, plus the changes that VASP finds in r²SCAN, since our DFT code can't add it with our PAW files that hold 4f electrons in the core."], "caution": "The crystal's structure or ground state is in some doubt; see the notes after the results.", "structure": {"cell": {"a": 6.288}, "sites": [["Ho", "4a", 0, 0, 0], ["Ni", "4c", 0.25, 0.25, 0.25], ["Sb", "4b", 0.5, 0.5, 0.5]], "relaxed_in": "r²SCAN", "starting_structure": "a measured one from the Crystallography Open Database"}, "values": {"bulk_modulus_GPa": 102, "shear_modulus_GPa": 64.9, "young_modulus_GPa": 161, "poisson_ratio": 0.24, "elastically_stable": true, "elastic_constants_GPa": {"C11": 212, "C12": 47.1, "C44": 55.3}, "density_g_per_cm3": 9.23, "hydrostatic_bulk_modulus_GPa": 102, "bulk_modulus_bounds_GPa": [102, 102], "shear_modulus_bounds_GPa": [63.7, 66.1], "universal_anisotropy_index": 0.19, "bulk_over_shear_modulus": 1.57, "young_moduli_along_x_y_z_GPa": [195, 195, 195], "linear_compressibilities_along_x_y_z_per_TPa": [3.27, 3.27, 3.27], "longitudinal_sound_speed_km_per_s": 4.52, "transverse_sound_speed_km_per_s": 2.65, "mean_sound_speed_km_per_s": 2.94, "debye_temperature_K": 319, "minimum_lattice_thermal_conductivity_W_per_m_K": 0.72}, "ground_state": {"method": "r²SCAN", "program": "our DFT code", "energy_above_hull_meV_per_atom": 0, "magnetic_order_without_4f_moments": "none"}, "notes_on_the_results": {"notes": ["The remaining notes are on the crystal's structure and ground state.", "Learned potentials relaxed some other structures of this formula and put them higher, and DFT didn't calculate them, so one may still be lower.", "Without spin–orbit coupling, a narrow gap in r²SCAN of a compound of Sb, Te, Hg or Tl can be too wide as well as too narrow."]}, "run_times": {"this_property": ["Our DFT code, r²SCAN relaxation in a fixed cell for the elastic constants, 2 runs (3 atoms, 17×17×17 k-mesh, 5 steps): 64 s each on 16 vCPUs (AMD EPYC)."]}}